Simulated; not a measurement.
{"formula": "MnSb3", "space_group": "Im-3", "property": "orbital make-up of the electronic states", "method": {"name": "r²SCAN+rVV10, with Löwdin's projections of the states", "program": "our DFT code", "known_error": "In our tests on 61 crystals, our DFT code and VASP agreed within 0.05 eV on a centre and 1 point on a share nine times in ten, but another choice of orbitals often changes a share by 10 to 60% of itself, and typically moves a centre by 0.1 eV, or by 0.3 for an early metal's d and 0.7 for a metal's p."}, "notes": ["Our DFT code projects the states on free atoms' orbitals, made orthogonal by Löwdin's method, and our own script averages over energy, so counts and shares are approximate.", "A shell's centre is the mean energy of the middle 80% of its filled states, over all its element's atoms, and its marks are the means around their 10% and 90% points. Its count includes its share of the bonds, so a formally empty shell has one too.", "Energies are from the Fermi level, and states are counted down to −12 eV, or −17 for Sb 5s and Sb 5p. A shell may have gaps between its marks, so its centre is a mean and needn't be a level. Weight in a distant band can pull a mark far out, and the centre too.", "Densities of states are of both spins, and are converged to about 5%, except beside narrow peaks and in dips. Those at the Fermi level are averaged over about 0.1 eV, so beside a steep edge they take in its tail.", "The rest of the states lies in shells that aren't named, such as most elements' outer s, or in no orbital, as between the atoms. Most metals' empty p shells aren't projected on, so their neighbours' counts and shares take in part of that weight.", "These states are calculated without spin–orbit coupling, which would split Sb 5p.", "The remaining notes are on the crystal's structure and ground state.", "r²SCAN+rVV10 can give a metal moments that are too large, or that the real one lacks, and can choose the wrong order."], "caution": "The crystal's structure or ground state is in some doubt; see the notes after the results.", "structure": {"cell": {"a": 9.547}, "sites": [["Mn", "8c", 0.25, 0.25, 0.25], ["Sb", "24g", 0, 0.15, 0.345]], "relaxed_in": "r²SCAN+rVV10", "starting_structure": "a calculated one, made by putting other elements into a structure from the Materials Project or the Crystallography Open Database and relaxing it with the learned potential PET-OMat"}, "values": {"filled_shells": {"Mn 3d": {"electrons_per_atom": 5.6, "centre_eV": -3.44, "lower_mark_eV": -4.5, "upper_mark_eV": -1.6}, "Sb 5s": {"electrons_per_atom": 1.8, "centre_eV": -9.57, "lower_mark_eV": -11.8, "upper_mark_eV": -5.2}, "Sb 5p": {"electrons_per_atom": 3.4, "centre_eV": -3.2, "lower_mark_eV": -6.9, "upper_mark_eV": -1.2}}, "states_at_the_fermi_level_per_eV_per_atom": 0.41, "mean_states_per_eV_per_atom_in_ranges_from_the_fermi_level": {"−1.5 to 0 eV": 0.34, "−0.3 to 0 eV": 0.36, "0 to 0.3 eV": 0.5, "0 to 1.5 eV": 0.71}, "shares_at_the_fermi_level_percent": {"Sb 5p": 55, "Mn 3d": 32, "Sb 5s": 8, "the rest": 6}, "states_at_the_fermi_level_per_eV_per_atom_of_its_element": {"Mn 3d": 0.52, "Sb 5s": 0.043, "Sb 5p": 0.3}}, "ground_state": {"method": "r²SCAN+rVV10", "program": "our DFT code", "energy_above_hull_meV_per_atom": 65, "magnetic_order": "antiferromagnetic"}, "notes_on_the_results": {"notes": ["Within 1.5 eV of the Fermi level the density of states, per eV and atom and averaged over about 0.1 eV, is highest (0.88) at +0.60 eV. Within 1.5 eV of the Fermi level it is lowest (0.18) at −0.85 eV.", "The remaining notes are on the crystal's structure and ground state.", "In its magnetic order, a distortion strains the crystal by up to 0.5% and shifts atoms by up to 0.01 Å, which is averaged out in the structure that is given."]}, "run_times": {"this_property": ["Our DFT code, r²SCAN+rVV10 single point with density of states (32 atoms, 4×4×4 k-mesh, 7×7×7 k-mesh for the density of states, spin-polarised): 7.8 min on 16 vCPUs (Intel Xeon)."]}}